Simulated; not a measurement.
{"formula": "Ti3C2O", "space_group": "C2/m", "property": "surface energy and work function", "of": {"face": "(0 0 1)", "termination": "half a plane of CO2, with 3 Ti at 1.31 Å beneath it as cut"}, "method": {"name": "r²SCAN on a slab", "program": "dft", "known_error": "In our r²SCAN tests, work functions were 0.2 eV too low on average and up to 0.7 (37 faces of 16 crystals), and five elements' mean surface energies within 21% of measurement; compounds' are untested."}, "notes": ["The surface stress is rough: in our test on one face of a metal, it went from 0.8 to 1.9 N/m with the mesh and the thickness.", "The cut leaves half of one plane on each side, and a face that ends in a whole plane can have very different values.", "The cut breaks 24.9 Ti–O (2.19 to 2.23 Å) and 12.5 Ti–C (2.13 to 2.15 Å) bonds per nm², for the two new faces together.", "The slab is bare and stoichiometric. A learned potential (PET-OMat) chose its cut and starting positions, from which r²SCAN relaxed it. A reconstruction may have been missed, and no other thickness was tried."], "values": {"surface_energy_J_per_m2": 2.59, "work_function_eV": 4.84, "tensile_surface_stress_averaged_over_directions_N_per_m": -0.7, "outer_atoms_move_out_from_slab_middle_A": {"O": -0.24, "C": -0.2}}, "structure": {"cell": {"a": 5.276, "b": 9.124, "c": 5.299, "beta": 109.52}, "sites": [["Ti", "4i", 0.2639, 0, 0.7561], ["Ti", "8j", 0.2487, 0.3388, 0.764], ["C", "2a", 0, 0, 0], ["C", "2d", 0, 0.5, 0.5], ["C", "4g", 0, 0.3333, 0], ["O", "4h", 0, 0.166, 0.5]], "relaxed_in": "r²SCAN", "starting_structure": "a guess, made by putting other elements into another crystal's structure, and relaxing or resizing it with learned potentials", "slab": {"atoms": 72, "thickness_A": 15.0, "surface_cell": {"a": 5.27, "b": 9.13, "gamma": 90.1}}}, "ground_state": {"method": "r²SCAN", "program": "dft", "energy_above_hull_meV_per_atom": 0, "magnetic_order": "none"}, "run_times": {"this_property": ["The learned potential PET-OMat, first guess at the structure, which DFT may not use (12 atoms): 11 s on 4 vCPUs (AMD EPYC).", "The learned potential PET-OMat, screening and relaxations of candidate slabs, 3 runs (at most 112 atoms): from 69 s (1 face) to 4.9 min (17 faces) on 16 vCPUs (AMD EPYC), summing to 7.5 min.", "r²SCAN relaxation in a fixed cell, 3 runs (cell with vacuum): from 50 s (60 atoms, 30 k-points, 5 steps) to 88 s (72 atoms, 28 k-points, 5 steps) on 16 vCPUs (AMD EPYC), summing to 3.3 min.", "r²SCAN single point, 6 runs: from 27 s (12 atoms, 1,674 k-points) to 2.1 min (72 atoms, 66 k-points, cell with vacuum) on 16 vCPUs (AMD EPYC), summing to 7.2 min.", "Together these used 4.8 vCPU-hours.", "These runs were for 3 cuts of its faces together."]}}